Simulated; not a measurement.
{"formula": "KOsH2Br8", "space_group": "P-1", "property": "Bader charges", "method": {"name": "r²SCAN+rVV10, with Bader's analysis of the density", "program": "our DFT code", "known_error": "In our tests on over 100 crystals, our DFT code's and VASP's mean charges of an element differed by 0.01 e in the median, and by about 0.3 e at most, in perchlorates, where our DFT code's match a calculation with all the electrons."}, "notes": ["Sites are numbered by element in the order of the structure's list, and are given only where an element's atoms differ by 0.05 e or more.", "A Bader charge is not an oxidation state: in a salt it's usually smaller, and in an alloy it also counts how the atoms share the space.", "Our own script averages the atoms' charges, and gives any maximum of the density on a bond between two like atoms of a non-metal or metalloid to those atoms.", "The values leave out spin–orbit coupling.", "The remaining notes are on the crystal's structure and ground state.", "Without a U, the gap in r²SCAN+rVV10 of a compound with moments on an open d shell can be several times too narrow.", "With spin–orbit coupling a gap in r²SCAN+rVV10 is usually too narrow, so it needn't be nearer the real one than the gap without.", "The magnetic orders were compared without spin–orbit coupling, which is strong on Os, and can change which is lowest.", "r²SCAN+rVV10 can choose the wrong magnetic order, or give one to a crystal that really has none."], "structure": {"cell": {"a": 6.381, "b": 6.465, "c": 8.943, "alpha": 75.04, "beta": 81.82, "gamma": 78.23}, "sites": [["K", "1a", 0, 0, 0], ["Os", "1b", 0, 0, 0.5], ["H", "2i", 0.4332, 0.7236, 0.2764], ["Br", "2i", 0.1392, 0.2274, 0.2526], ["Br", "2i", 0.0988, 0.2433, 0.6387], ["Br", "2i", 0.3573, 0.7693, 0.5259], ["Br", "2i", 0.4864, 0.6984, 0.1171]], "relaxed_in": "r²SCAN+rVV10", "starting_structure": "a calculated one from the Alexandria database"}, "values": {"mean_charges_e": {"K": 0.87, "Os": 1.28, "H": 0.21, "Br": -0.32}, "charges_of_unlike_sites_e": {"Br1": -0.38, "Br2": -0.35, "Br3": -0.3, "Br4": -0.25}, "mean_basin_volumes_Å3": {"K": 22.7, "Os": 14.8, "H": 4.7, "Br": 35.8}}, "ground_state": {"method": "r²SCAN+rVV10", "program": "our DFT code", "energy_above_hull_meV_per_atom": 21, "magnetic_order": "antiferromagnetic"}, "notes_on_the_results": {"notes": ["The basins leave out 4% of the cell, where the density is under 0.001 electrons per bohr³."]}, "run_times": {"this_property": ["Our DFT code, r²SCAN+rVV10 single point with Bader charges (24 atoms, 60 k-points, spin-polarised): 79 s on 16 vCPUs (Intel Xeon)."]}}